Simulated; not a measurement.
{"formula": "UCl3F", "space_group": "C2/m", "property": "Bader charges", "method": {"name": "r²SCAN+rVV10, with Bader's analysis of the density", "program": "our DFT code", "known_error": "In our tests on over 100 crystals, our DFT code's and VASP's mean charges of an element differed by 0.01 e in the median, and by about 0.3 e at most, in perchlorates, where our DFT code's match a calculation with all the electrons."}, "notes": ["A Bader charge is not an oxidation state: in a salt it's usually smaller, and in an alloy it also counts how the atoms share the space.", "Our own script averages the atoms' charges, and gives any maximum of the density on a bond between two like atoms of a non-metal or metalloid to those atoms.", "The values leave out spin–orbit coupling.", "The remaining notes are on the crystal's structure and ground state.", "A partly filled 5f shell has several states in r²SCAN, and a calculation can end in one that is up to 0.1 eV per atom above the lowest, with another gap and another ranking of the magnetic orders. In our tests against measurement, r²SCAN bound uranium's fluorides and chlorides too strongly, by 0.06 to 0.24 eV per atom, and most at its highest valences.", "The ground state's moments on uranium are the spins alone, without the orbital moments that spin–orbit coupling brings. The real moments on uranium, and their order, may be quite different, or they may vanish.", "r²SCAN puts the filled 5f levels of uranium too high and the empty ones too low, so the real gap may be much wider than r²SCAN's, as it was by 1.5 to 2 eV in our tests of three dioxides.", "With spin–orbit coupling a gap in r²SCAN+rVV10 is usually too narrow, so it needn't be nearer the real one than the gap without.", "r²SCAN+rVV10 can choose the wrong magnetic order, or give one to a crystal that really has none."], "caution": "The crystal's structure or ground state is in some doubt; see the notes after the results.", "values": {"mean_charges_e": {"U": 2.54, "Cl": -0.61, "F": -0.72}, "mean_basin_volumes_Å3": {"U": 17.6, "Cl": 27.8, "F": 15.5}}, "structure": {"cell": {"a": 10.646, "b": 8.345, "c": 7.591, "beta": 136.2}, "sites": [["U", "4i", 0.1282, 0, 0.3625], ["Cl", "4i", 0.2039, 0, 0.7777], ["Cl", "8j", 0.047, 0.3101, 0.3116], ["F", "4i", 0.1551, 0, 0.1063]], "relaxed_in": "r²SCAN+rVV10", "starting_structure": "a calculated one from the Alexandria database"}, "ground_state": {"method": "r²SCAN+rVV10", "program": "our DFT code", "energy_above_hull_meV_per_atom": 23, "magnetic_order": "ferromagnetic", "kind_of_order_is_decided_in_this_method": false}, "notes_on_the_results": {"notes": ["The remaining notes are on the crystal's structure and ground state.", "The crystal's relaxation moved far from the starting structure.", "The crystal's strongest bonds, judged by their lengths, formed layers before its relaxation, and now form a three-dimensional network.", "The magnetic order is undecided, since the lowest states are too close to rank with confidence.", "The gap depends on the order: in r²SCAN+rVV10 and on the same k-points, another state, with opposed spins and no net moment, has a gap that is 0.09 eV wider."]}, "run_times": {"this_property": ["Our DFT code, r²SCAN+rVV10 single point with Bader charges (10 atoms, 192 k-points, spin-polarised): 69 s on 16 vCPUs (Intel Xeon)."]}}